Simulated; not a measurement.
{"formula": "Ba2As2O7", "space_group": "P-1", "property": "dielectric response", "method": {"name": "r²SCAN perturbation theory, at 0 K", "program": "dft", "known_error": "In our tests against measurements, in r²SCAN, electronic permittivities of main-group and closed-shell compounds were typically 4% too high (65 crystals), and static ones under 20 were 4% off (85, mostly measured at room temperature)."}, "notes": ["The indices and the reflectance, at normal incidence, hold well below the gap and above the vibrations, and the polarisability is by Clausius and Mossotti's relation. A single permittivity is a mean over directions, and the single index and the reflectance follow from the mean electronic permittivity. The principal indices are listed lowest first, and the birefringence is their spread.", "Tensors have x along a and y in the plane of a and b, and a Born tensor is that of the atom at its site's listed position, with a row for each direction of the field. An element's sites are numbered in the structure's order.", "The listed frequencies are harmonic, at Γ and transverse, with each degenerate set given once. Stability away from Γ wasn't calculated.", "The remaining notes are on the crystal's structure and ground state.", "The gap in r²SCAN is typically 20 to 30% too narrow, by our tests."], "structure": {"cell": {"a": 7.419, "b": 7.428, "c": 13.404, "alpha": 86.84, "beta": 82.93, "gamma": 89.55}, "sites": [["Ba", "2i", 0.1249, 0.1494, 0.3615], ["Ba", "2i", 0.2667, 0.2637, 0.6524], ["Ba", "2i", 0.2848, 0.8294, 0.8606], ["Ba", "2i", 0.3334, 0.5864, 0.1565], ["As", "2i", 0.1936, 0.3408, 0.9135], ["As", "2i", 0.2014, 0.0743, 0.1075], ["As", "2i", 0.2012, 0.6826, 0.4105], ["As", "2i", 0.3995, 0.7323, 0.6044], ["O", "2i", 0.025, 0.0139, 0.1925], ["O", "2i", 0.0237, 0.8156, 0.4474], ["O", "2i", 0.0318, 0.4262, 0.8502], ["O", "2i", 0.0868, 0.2072, 0.019], ["O", "2i", 0.1324, 0.5069, 0.3535], ["O", "2i", 0.2553, 0.8939, 0.6461], ["O", "2i", 0.285, 0.5986, 0.5234], ["O", "2i", 0.3047, 0.9036, 0.0495], ["O", "2i", 0.319, 0.4993, 0.9573], ["O", "2i", 0.3343, 0.2017, 0.846], ["O", "2i", 0.3388, 0.21, 0.1601], ["O", "2i", 0.3619, 0.802, 0.3381], ["O", "2i", 0.4075, 0.1992, 0.4615], ["O", "2i", 0.422, 0.5827, 0.7006]], "relaxed_in": "r²SCAN", "starting_structure": "a calculated one from the Materials Project"}, "values": {"static_permittivity": 9.22, "electronic_permittivity": 2.99, "ionic_permittivity": 6.23, "refractive_index": 1.73, "principal_refractive_indices": [1.715, 1.72, 1.753], "birefringence": 0.037, "reflectance_below_the_gap": 0.071, "electronic_polarisability_Å3_per_formula_unit": 17.4, "static_permittivity_tensor": [[9.17, 0.16, -0.39], [0.16, 8.95, 0.34], [-0.39, 0.34, 9.54]], "electronic_permittivity_tensor": [[2.95, 0, 0.03], [0, 2.96, 0.02], [0.03, 0.02, 3.06]], "born_charges_e": [{"site": "Ba1", "mean": 2.73, "tensor": [[2.6, 0.21, 0.07], [0.11, 2.84, 0.09], [0.05, 0.21, 2.75]]}, {"site": "Ba2", "mean": 2.74, "tensor": [[2.66, 0.03, -0.02], [0.27, 2.68, 0.01], [-0.03, 0.03, 2.88]]}, {"site": "Ba3", "mean": 2.71, "tensor": [[2.66, -0.23, -0.05], [-0.01, 2.75, 0.17], [0.01, 0.17, 2.72]]}, {"site": "Ba4", "mean": 2.76, "tensor": [[2.86, 0.01, 0.13], [-0.16, 2.64, -0.03], [0.18, 0.03, 2.78]]}, {"site": "As1", "mean": 3.31, "tensor": [[2.98, -0.07, 0.22], [0.34, 3.44, -0.13], [-0.34, -0.19, 3.5]]}, {"site": "As2", "mean": 3.31, "tensor": [[3.05, 0.24, -0.08], [-0.31, 3.38, 0.12], [0.31, -0.11, 3.51]]}, {"site": "As3", "mean": 3.29, "tensor": [[3.37, -0.28, 0.22], [-0.04, 2.99, 0.33], [0.2, -0.08, 3.49]]}, {"site": "As4", "mean": 3.3, "tensor": [[3.37, 0.14, -0.03], [-0.26, 3.08, -0.08], [0.13, 0.37, 3.45]]}, {"site": "O1", "mean": -1.71, "tensor": [[-1.89, -0.1, 0.25], [-0.1, -1.26, 0.04], [0.27, 0.02, -1.99]]}, {"site": "O2", "mean": -1.8, "tensor": [[-2.04, 0.37, 0.26], [0.32, -1.75, -0.14], [0.18, -0.1, -1.6]]}, {"site": "O3", "mean": -1.6, "tensor": [[-2.09, 0.25, -0.37], [0.2, -1.3, 0.07], [-0.32, 0.09, -1.42]]}, {"site": "O4", "mean": -1.86, "tensor": [[-1.32, 0.07, -0.03], [0.09, -1.73, 0.93], [-0.09, 1.08, -2.52]]}, {"site": "O5", "mean": -1.68, "tensor": [[-1.35, -0.26, -0.08], [-0.26, -2.16, -0.35], [-0.06, -0.39, -1.53]]}, {"site": "O6", "mean": -1.73, "tensor": [[-1.69, 0.36, 0.17], [0.46, -1.97, -0.25], [0.17, -0.32, -1.53]]}, {"site": "O7", "mean": -1.88, "tensor": [[-1.73, -0.16, -0.99], [-0.14, -1.36, -0.05], [-1.02, -0.16, -2.55]]}, {"site": "O8", "mean": -1.68, "tensor": [[-1.19, 0.27, 0.09], [0.36, -2.12, -0.41], [0.02, -0.28, -1.73]]}, {"site": "O9", "mean": -1.75, "tensor": [[-1.59, -0.28, -0.15], [-0.42, -2.05, -0.25], [-0.1, -0.19, -1.59]]}, {"site": "O10", "mean": -1.75, "tensor": [[-1.52, 0.13, 0.15], [0.08, -1.89, -0.24], [0.25, -0.3, -1.84]]}, {"site": "O11", "mean": -1.74, "tensor": [[-1.92, -0.48, -0.15], [-0.31, -1.76, -0.26], [-0.22, -0.3, -1.54]]}, {"site": "O12", "mean": -1.61, "tensor": [[-1.8, -0.08, 0.24], [-0.09, -1.46, 0.06], [0.3, 0.15, -1.57]]}, {"site": "O13", "mean": -1.65, "tensor": [[-2.13, -0.26, 0.36], [-0.21, -1.14, 0.05], [0.29, -0.04, -1.68]]}, {"site": "O14", "mean": -1.71, "tensor": [[-1.29, 0.12, -0.24], [0.09, -1.86, 0.33], [-0.17, 0.3, -1.99]]}], "infrared_active_frequencies_cm-1": [35, 43, 52, 55, 73, 86, 88, 93, 98, 102, 108, 110, 115, 123, 126, 128, 137, 145, 146, 155, 164, 168, 169, 180, 182, 186, 195, 236, 240, 260, 264, 266, 277, 329, 332, 340, 349, 358, 365, 372, 376, 378, 382, 388, 419, 420, 428, 535, 538, 709, 742, 818, 822, 827, 828, 837, 839, 851, 854, 874, 885, 889, 902], "permittivity_that_each_adds": [0.02, 0.15, 0.03, 0.2, 0.09, 0.02, 0.19, 0.37, 0.06, 0.02, 0.56, 0.52, 0.62, 0.6, 0.4, 0.0, 0.09, 0.16, 0.03, 0.01, 0.04, 0.09, 0.06, 0.07, 0.08, 0.11, 0.06, 0.02, 0.02, 0.02, 0.02, 0.02, 0.01, 0.03, 0.08, 0.12, 0.23, 0.17, 0.08, 0.02, 0.02, 0.1, 0.07, 0.05, 0.0, 0.0, 0.0, 0.03, 0.03, 0.12, 0.04, 0.05, 0.04, 0.01, 0.03, 0.02, 0.01, 0.01, 0.02, 0.03, 0.04, 0.01, 0.01], "other_optical_frequencies_cm-1": [31, 47, 54, 57, 62, 64, 73, 76, 83, 87, 94, 100, 101, 110, 114, 119, 122, 125, 131, 136, 139, 144, 159, 162, 166, 174, 181, 185, 189, 199, 230, 239, 258, 260, 268, 285, 333, 337, 340, 353, 361, 367, 368, 374, 380, 389, 404, 405, 423, 437, 542, 543, 705, 716, 819, 826, 828, 835, 840, 845, 856, 857, 872, 881, 885, 888], "highest_polar_longitudinal_frequency_cm-1": 925}, "ground_state": {"method": "r²SCAN", "program": "dft", "energy_above_hull_meV_per_atom": 0, "magnetic_order": "none"}, "notes_on_the_results": {"notes": ["Of the 6.23 that the ions add to the mean permittivity, 0.62 comes from the vibration at 115 cm⁻¹ (kinetic energy 55% Ba, 23% As and 21% O), 0.60 from that at 123 cm⁻¹ (48% Ba, 29% O and 23% As) and 0.56 from that at 108 cm⁻¹ (45% Ba, 31% O and 24% As). The lowest vibration that adds 0.1 or more is at 43 cm⁻¹ (57% Ba, 25% As and 18% O), and adds 0.15. The polar vibrations' mean frequency, weighted by what each adds and taken over inverse squares, is 112 cm⁻¹.", "The lowest optical vibration's kinetic energy is 69% Ba, 17% As and 13% O, and the highest one's 79% O and 21% As.", "The structure's symmetry forbids piezoelectricity."]}, "run_times": {"this_property": ["r²SCAN DFPT Γ-point phonons, permittivity and Born charges with their ground state (44 atoms, 18 k-points, further k-points of its own for the field's response): 9 s on one H100 GPU."]}}